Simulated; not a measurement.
{"formula": "MnFe(PO4)2", "space_group": "P2_1/m", "property": "band gap", "method": {"name": "HSE06, without phonons or spin–orbit coupling", "program": "dft", "known_error": "In our tests on 44 magnetic insulators of 3d metals, HSE06 missed the measured gap, mostly an edge of absorption, by 0.7 eV on average, and was usually too wide."}, "notes": ["Whether the gap is direct is judged in the zone of the magnetic cell, which is twice as large as the crystal's primitive cell and folds its bands.", "Excitations within a partly filled d shell can absorb light far below this gap.", "The remaining notes are on the crystal's structure and ground state.", "r²SCAN+U can choose the wrong magnetic order, or give one to a crystal that really has none."], "structure": {"cell": {"a": 4.793, "b": 5.856, "c": 9.741, "beta": 90.95}, "sites": [["Mn", "2e", 0.0749, 0.25, 0.2184], ["Fe", "2e", 0.4409, 0.25, 0.7227], ["P", "2e", 0.6085, 0.25, 0.4033], ["P", "2e", 0.8984, 0.25, 0.9079], ["O", "2e", 0.2081, 0.25, 0.8836], ["O", "2e", 0.2912, 0.25, 0.3777], ["O", "2e", 0.6593, 0.25, 0.5573], ["O", "2e", 0.8406, 0.25, 0.0616], ["O", "4f", 0.2552, 0.5473, 0.1651], ["O", "4f", 0.25, 0.5437, 0.6681]], "relaxed_in": "r²SCAN+U (U = 1.7 eV on Mn and 2.5 eV on Fe)", "starting_structure": "a calculated one from the Alexandria database"}, "values": {"band_gap_eV": 2.71, "gap_type": "direct", "least_direct_gap_eV": 2.71, "sizes_of_the_largest_moments_within_atomic_spheres_μB": {"Fe": 4.03, "Mn": 3.27}}, "ground_state": {"method": "r²SCAN+U", "program": "dft", "energy_above_hull_meV_per_atom": 10, "band_gap_eV": 1.32, "magnetic_order": "antiferromagnetic"}, "run_times": {"this_property": ["HSE06 single point with band energies (48 atoms, 18 k-points, bands at 4 k-points, spin-polarised): 67 s on 32 vCPUs (AMD EPYC)."]}}